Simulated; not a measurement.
{"formula": "Ba6Te5Se", "space_group": "C2/m", "property": "Seebeck coefficient against doping and temperature", "of": {"carriers": "holes"}, "method": {"name": "Boltzmann equation at a constant relaxation time, on r²SCAN's bands with spin–orbit coupling and without rVV10", "program": "The DFT code and BoltzTraP2 26.3.1", "known_error": "In our only tests with gaps over 1 eV in r²SCAN, on three oxides and TiCoSb, whose gaps reach 2.2 eV, it fell short of all 14 measured coefficients, typically by a third. Our checks add no k-points between the lines that a note describes, so a value can occasionally be off by several times what they show, above all where many bands cross near an edge, as in a supercell."}, "notes": ["Each mass is that of one parabolic band with as many holes and the same conductivity or Seebeck coefficient.", "The values without an axis are for grains of all orientations side by side. In so low a symmetry the axes are the conductivity's principal ones, which are found anew at each doping and temperature.", "While one sign of carrier conducts, the coefficient depends on how the relaxation time changes with energy, and not on its length. The second set of values has scattering in proportion to the density of states, which in doped crystals missed measurements by more, nearly always falling short, and sometimes had the wrong sign.", "The highest power factor is sought among the dopings of 10¹⁷ to 10²¹ per cm³ that give the coefficient the carriers' own sign, and leave the Fermi level within 0.5 eV of the gap.", "Doping only moves the Fermi level in the static crystal's bands, which is crude at 10²¹ per cm³. Phonon drag and polarons are left out, and whether the crystal can be so doped or so heated isn't calculated.", "The remaining notes are on the crystal's structure and ground state.", "The gap in r²SCAN+rVV10 is typically 20 to 30% too narrow, by our tests.", "With spin–orbit coupling a gap in r²SCAN+rVV10 is usually too narrow, so it needn't be nearer the real one than the gap without."], "structure": {"cell": {"a": 8.513, "b": 14.741, "c": 8.51, "beta": 109.49}, "sites": [["Ba", "4i", 0.2583, 0, 0.745], ["Ba", "8j", 0.2434, 0.3381, 0.7448], ["Te", "2a", 0, 0, 0], ["Te", "4g", 0, 0.3308, 0], ["Te", "4h", 0, 0.1664, 0.5], ["Se", "2d", 0, 0.5, 0.5]], "relaxed_in": "r²SCAN+rVV10", "starting_structure": "a calculated one from the Alexandria database"}, "values": {"net_doping_per_cm3": [1e+18, 1e+19, 1e+20, 1e+21], "seebeck_coefficient_microvolt_per_K": {"300 K": [494, 298, 126, 45], "600 K": [595, 398, 211, 81], "900 K": [659, 461, 269, 110]}, "seebeck_coefficient_with_scattering_by_density_of_states_microvolt_per_K": {"300 K": [439, 245, 80, -6], "600 K": [527, 330, 143, 10], "900 K": [582, 384, 192, 33]}, "seebeck_coefficient_by_axis_microvolt_per_K": {"best conducting": {"300 K": [492, 297, 126, 50], "600 K": [596, 399, 214, 88], "900 K": [663, 466, 274, 115]}, "second": {"300 K": [495, 299, 126, 43], "600 K": [594, 397, 210, 79], "900 K": [658, 460, 268, 110]}, "third": {"300 K": [494, 299, 127, 41], "600 K": [594, 397, 210, 76], "900 K": [656, 458, 266, 104]}}, "conductivity_over_relaxation_time_1e18_per_ohm_m_s": {"300 K": [0.046, 0.46, 4.3, 31], "600 K": [0.041, 0.41, 3.9, 29], "900 K": [0.035, 0.34, 3.3, 25]}, "conductivity_over_relaxation_time_by_axis_1e18_per_ohm_m_s": {"best conducting": {"300 K": [0.047, 0.46, 4.4, 32], "600 K": [0.041, 0.41, 3.9, 30], "900 K": [0.035, 0.35, 3.4, 27]}, "second": {"300 K": [0.046, 0.46, 4.4, 31], "600 K": [0.041, 0.41, 3.9, 28], "900 K": [0.034, 0.34, 3.3, 25]}, "third": {"300 K": [0.046, 0.45, 4.3, 30], "600 K": [0.04, 0.4, 3.9, 28], "900 K": [0.034, 0.34, 3.3, 24]}}, "undoped_seebeck_coefficient_microvolt_per_K": {"900 K": -349}, "undoped_seebeck_coefficient_with_scattering_by_density_of_states_microvolt_per_K": {"900 K": -474}, "undoped_seebeck_coefficient_by_axis_microvolt_per_K": {"best conducting": {"900 K": -371}, "second": {"900 K": -344}, "third": {"900 K": -330}}, "undoped_conductivity_over_relaxation_time_1e18_per_ohm_m_s": {"900 K": 0.0002}, "undoped_conductivity_over_relaxation_time_by_axis_1e18_per_ohm_m_s": {"best conducting": {"900 K": 0.0002}, "second": {"900 K": 0.0002}, "third": {"900 K": 0.00019}}, "undoped_carriers_of_each_sign_per_cm3": {"900 K": 2000000000000000.0}, "fermi_level_below_the_valence_band_top_eV": {"300 K": [-0.08, -0.02, 0.07, 0.27], "600 K": [-0.22, -0.1, 0.03, 0.25], "900 K": [-0.4, -0.22, -0.03, 0.22]}, "conductivity_mass_in_electron_masses": {"300 K": [0.61, 0.61, 0.65, 0.9], "600 K": [0.69, 0.69, 0.72, 0.98], "900 K": [0.81, 0.82, 0.85, 1.1]}, "seebeck_mass_in_electron_masses": {"300 K": [1.0, 1.0, 1.0, 1.5], "600 K": [1.1, 1.1, 1.1, 1.4], "900 K": [1.2, 1.2, 1.2, 1.3]}, "highest_power_factor_over_relaxation_time_1e10_W_per_m_K2_s": {"300 K": 6.9, "600 K": 21, "900 K": 34}, "doping_at_that_power_factor_per_cm3": {"300 K": 9e+19, "600 K": 4e+20, "900 K": 5e+20}, "seebeck_coefficient_at_that_power_factor_microvolt_per_K": {"300 K": 131, "600 K": 119, "900 K": 152}, "gap_of_these_bands_eV": 1.74}, "ground_state": {"method": "r²SCAN+rVV10", "program": "dft", "energy_above_hull_meV_per_atom": 9, "magnetic_order": "none"}, "notes_on_the_results": {"notes": ["The bands have a gap of 1.74 eV, against a gap of 1.99 eV without spin–orbit coupling.", "Within 0.3 eV of their top, the valence bands have maxima at Γ (one valley, shared by 2 bands).", "The sums count the calculated bands' states within 1.2 eV of the band edges, with BoltzTraP2's limit on the Fermi function's argument (fd._FD_XMAX) set to 60. For the second set, our script finds the mean squared velocity at each energy in bins of 0.005 meV, on up to eight randomly shifted k-meshes.", "BoltzTraP2 interpolated the bands from 1,059 k-points that symmetry leaves distinct, and misses further points near the edges by about 1 meV. The crystal's lattice planes lie up to 8.0 Å apart, so each k-point near a band edge was put on a line of 16 across the zone, at right angles to those planes. As a check, the sums were repeated with lines of half as many, and with a Fourier series that is smoother from one line to the next, each time with other random shifts. That changes the given tables of Seebeck coefficients and conductivities by 4% or less, with a coefficient's size taken as at least 86 μV/K and at most 500.", "The undoped values hang on the gap, and the coefficient above all on the assumption that electrons and holes have the same relaxation time. At 900 K they hold only for a perfect crystal, since a real one's defects can outnumber so few carriers. At 300 and 600 K so few carriers cross the gap that they aren't given."]}, "run_times": {"this_property": ["r²SCAN single point (12 atoms, 3×3×3 k-mesh): 16 s on 4 vCPUs (AMD EPYC).", "r²SCAN single point (12 atoms, 100 k-points): 13 s on 16 vCPUs (AMD EPYC).", "r²SCAN single point with band energies, 3 runs (12 atoms, 3×3×3 k-mesh): from 13 s (bands at 34 k-points) to 22 s (bands at 75 k-points) on 16 vCPUs (AMD EPYC), summing to 50 s.", "r²SCAN+SOC single point with band energies, 3 runs (12 atoms, 3×3×3 k-mesh): from 69 s (bands at 33 k-points) to 4.4 min (bands at 194 k-points) on 16 vCPUs (Intel Xeon), summing to 8.8 min.", "r²SCAN+SOC single point with band energies, 3 runs (12 atoms, 3×3×3 k-mesh): from 2.6 min to 3.9 min (both of those: bands at 226 k-points) on 16 vCPUs (Intel Xeon), summing to 10 min.", "BoltzTraP2, band interpolation and Boltzmann transport, 3 runs (12 atoms, 13 bands): from 18 s to 23 s (both of those: 1,059 irreducible k-points) on 4 vCPUs (Intel Xeon), summing to 63 s.", "BoltzTraP2, band interpolation and search for valleys (12 atoms, 13 bands, 388 irreducible k-points): 3 s on 4 vCPUs (AMD EPYC).", "Together these used 5.4 vCPU-hours."]}}